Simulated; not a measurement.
{"film": "amorphous In–Ga–Zn oxide (In:Ga:Zn = 4:1:1)", "defect": "an oxygen vacancy", "method": "Plane-wave PAW DFT in VASP 6.6.1, with the potentials In_d, Ga_d_GW, Zn, O and H, at 450 eV, in a periodic amorphous cell of about 72 metal atoms, made self-consistent at the one k-point (¼, ¼, ¼). Each run begins with a rough one in PBEsol, which in a charged cell gives a BRMIX warning, as it starts from neutral atoms. Every run is a single point at a structure that r²SCAN relaxed in our DFT code, in a cell that a learned potential had quenched. A defect's structure is a minimum from a search about one site. It needn't be the lowest there, nor its charge the stable one. The cell has one defect for about 100 O, and a uniform background cancels any charge. Its O are matched to the perfect film's by the least movement, which also names any vacant site, and a distance from the defect is from the nearest of that site and its H. r²SCAN and LAK are meta-GGAs, and HSE06 is a screened hybrid. A quadrupole coupling, as NMR sees it, is C_Q = eQV_zz/h, where V_zz is the largest principal value in size of the electric field gradient at the nucleus, with the atoms at rest and no spin. η is that tensor's asymmetry, from 0 to 1, and near 1 the sign of C_Q means little. Q is 2.85783 for ²H, −25.58 for ¹⁷O, 772 for ¹¹⁵In, 107 for ⁷¹Ga and 122 for ⁶⁷Zn, in mb (Pyykkö, Mol. Phys. 116, 1328, 2018), the last good to 8%. The cores are frozen, so their polarisation is left out. The atoms described are any H, any hydroxyl's O, the nearest metal to any H on metal and, where electrons are trapped, the nearby metal or pair of metals whose spheres gain most s electrons in r²SCAN. Beside an H, those must also match the metals that hold the electrons in our DFT code. If that leaves no O or no metal, the most changed one is added, which is that within 4 Å whose 1s level the defect moves most, up or down. In, Ga and Zn count as bonded to O within 2.65, 2.35 and 2.5 Å, and to H within 2.45, 2.2 and 2.25, and H to O within 1.3.", "film's_making": "The film is modelled by 7 cubic, periodic and stoichiometric cells of 174 atoms, with no surface and no hydrogen of their own. A learned potential cooled each from a melt, at 10 K/ps from 1,900 to 700 K, at no pressure. 1 more of this film's cells was dropped for beginning to crystallise. r²SCAN relaxed the cells to zero pressure, though a cube keeps a shear stress of about 1 GPa, and aged them: it put a vacancy (neutral, and +2) or a proton at each O, or a hydride beside each metal atom, relaxed, undid that and relaxed again, and kept any form that was over 0.04 eV lower with no O–O or metal–metal bond. A wider search can still find lower ones. A sputtered or ALD film isn't made so, and its structure may differ.", "known_errors": "Against PySCF's r²SCAN with all electrons in 11 small molecules, the gradients at In, Ga and Zn were on average 10 to 12% too small with the usual potentials, and 2 to 4% with semicore ones, which free the next s and p shells. With either they were about 4% too small at O, and 3% too large at H. In four cells of amorphous InGaZnO₄, semicore potentials raised In's by 10%, Ga's by 9% and Zn's by 4%. No value here is corrected for that. In five defects' cells with the usual potentials, a cutoff of 600 eV or four k-points moved an element's in r²SCAN by under 1% on average. No larger cell was tried, and no second code has repeated a film.", "lab_check": "Against seven measured couplings of Zn, Ga and O in crystalline oxides and hydroxides, r²SCAN's median miss was 20%, which misses our bar of 15%, LAK's 20% and HSE06's 18%. r²SCAN's were 20 to 26% too small at three Ga, 43% at the one Zn, and up to 17% too large at three O. With semicore potentials, which we tried afterwards, its median miss was 18%. We found none at In or H, or in a film.", "series": "Quadrupole couplings: oxygen vacancies in amorphous In–Ga–Zn oxide (In:Ga:Zn = 4:1:1)", "cell": {"name": "cell 5, site 151", "atoms_with_no_defect": "In48 Ga12 Zn12 O102", "side_Å": 13.17, "film's_density_g/cm³": 6.37}, "charge": "+2", "metals_about_the_vacant_site_in_the_perfect_film": "In2Ga", "atoms_within_4_Å_of_the_defect_or_described_below,_by_their_numbers_in_this_cell,_xyz_in_Å": "the vacant site: 0.00 0.00 0.00; O 144: 1.59 -0.34 1.66; In 35: 0.94 1.70 1.60; Ga 58: -2.59 -0.12 -0.27; In 38: 1.21 -2.18 0.81; O 73: 1.99 -1.59 -1.13; O 132: 1.05 1.66 -2.04; O 157: -2.40 -0.03 1.55; O 153: -2.07 -1.55 -1.22; O 97: -2.22 1.51 -1.04; O 133: -0.14 3.12 0.44; In 37: 1.76 -0.21 -2.71; O 87: -0.71 -3.05 1.07; In 28: -0.93 1.73 -2.91; O 166: -0.65 1.76 2.97; O 150: -0.36 -0.30 -3.55; O 162: 2.57 2.54 0.51; Ga 55: -2.41 1.56 2.58; Zn 63: -1.61 -1.75 -3.14; In 42: 1.24 3.55 -1.21", "nuclei": [{"nucleus": "¹⁷O of atom 144", "is": "the most changed O within 4 Å", "neighbours_(and_how_many_O_each_metal_has)": "Ga at 1.85 Å (4 O), In at 2.06 Å (5 O), In at 2.14 Å (5 O)", "from_the_defect_Å": 2.33, "in_the_perfect_film": "Ga at 1.79 Å (4 O), In at 2.05 Å (5 O), In at 2.22 Å (6 O)", "moved_from_there_Å": 0.4, "in_the_perfect_film_in_r²SCAN": {"C_Q_MHz": -3.69, "η": 1.0}, "C_Q_MHz": {"r²SCAN": 5.56, "LAK": 5.09, "HSE06": 5.86}, "η": {"r²SCAN": 0.13, "LAK": 0.15, "HSE06": 0.13}}, {"nucleus": "⁷¹Ga of atom 58", "is": "the most changed metal within 4 Å", "neighbours": "O at 1.80, 1.83, 1.84 and 1.96 Å; nearest metal In at 3.06 Å", "from_the_defect_Å": 2.61, "in_the_perfect_film": "O at 1.82, 1.84, 1.84 and 1.87 Å; nearest metal Ga at 3.26 Å", "moved_from_there_Å": 0.77, "in_the_perfect_film_in_r²SCAN": {"C_Q_MHz": 6.5, "η": 0.73}, "C_Q_MHz": {"r²SCAN": 24.0, "LAK": 24.2, "HSE06": 25.1}, "η": {"r²SCAN": 0.55, "LAK": 0.55, "HSE06": 0.55}}], "other_atoms_within_4_Å": {"columns": "the atom (and its neighbours), its distance from the defect in Å, C_Q in MHz in the perfect film in r²SCAN, the same here in r²SCAN, LAK and HSE06, and η here in r²SCAN", "rows": ["In 35 (5 O, was 6 O) 2.52 -90 332 326 348 0.08", "In 38 (5 O) 2.63 -172 219 215 228 0.89", "O 73 (In4) 2.79 -1.62 -2.37 -2.08 -2.57 0.81", "O 132 (In3) 2.83 5.01 4.71 4.18 5.08 0.63", "O 157 (InGa2) 2.86 4.50 3.08 -2.80 3.25 0.94", "O 153 (InGaZn, was In2GaZn) 2.86 -3.20 -4.26 -4.02 -4.39 0.95", "O 97 (In2Ga2) 2.88 -0.91 -2.43 -2.28 -2.52 0.14", "O 133 (In3Ga) 3.15 -2.11 -2.41 -2.29 2.50 1.00", "In 37 (5 O) 3.24 -227 -191 -189 -199 0.54", "O 87 (In3Zn) 3.31 -2.79 3.30 3.12 3.45 0.90", "In 28 (6 O) 3.51 77 94 92 101 0.13", "O 166 (InGaZn) 3.51 4.81 4.83 4.32 5.08 0.46", "O 150 (In3Zn) 3.58 -0.91 -0.64 -0.65 -0.65 0.94", "O 162 (In2GaZn) 3.65 -2.34 -1.66 -1.66 1.71 0.94", "Ga 55 (4 O) 3.85 10.9 15.2 15.3 16.0 0.64", "Zn 63 (4 O) 3.94 8.7 7.7 7.9 7.9 0.46", "In 42 (6 O) 3.95 319 271 269 284 0.41"]}, "run_times": ["r²SCAN ground state, with core levels and field gradients, in VASP, 2 runs (173 to 174 atoms): 560 to 583 s each on 16 vCPUs (AMD EPYC).", "LAK ground state, with core levels and field gradients, in VASP (173 atoms): 733 s on 16 vCPUs (AMD EPYC).", "HSE06 ground state, with core levels and field gradients, in VASP (173 atoms): 2,850 s on 16 vCPUs (AMD EPYC)."]}